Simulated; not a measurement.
{"formula": "K2Te", "space_group": "Fm-3m", "property": "the gap, split-off energies, and Rashba and valley splittings of an insulator", "method": {"name": "a study of the band edges with spin–orbit coupling, starting from the crystal as relaxed in r²SCAN+rVV10", "program": "dft", "settings": {"functional": "r2SCAN"}, "run_in": "r²SCAN with spin–orbit coupling", "as_run": ["The DFT code calculated the crystal again in r²SCAN with spin–orbit coupling, self-consistently and with no atom moved."], "in_general": "The DFT code finds the band edges self-consistently with spin–orbit coupling, on the ground state's structure. A Rashba or other linear coefficient is half the slope at which the spins' branches part, from where time reversal joins them. In r²SCAN, split-off energies lie typically 5% under the measurements in Carrier and Wei (arXiv:cond-mat/0403409). One giant Rashba splitting matches Sakano's photoemission (arXiv:1205.3005). The gaps are too narrow. The DFT code gives the levels and spins. Our own scripts take their differences and slopes, and take the crystal field out of a split-off energy by Hopfield's model."}, "notes": ["The DFT code calculated the crystal again in r²SCAN with spin–orbit coupling, self-consistently and with no atom moved.", "The crystal has an inversion, which with time reversal keeps every level twofold, so no band's spins are split."], "structure": {"cell": {"a": 8.12}, "sites": [["K", "8c", 0.25, 0.25, 0.25], ["Te", "4a", 0, 0, 0]], "relaxed_in": "r²SCAN+rVV10", "starting_structure": "a measured one from the Crystallography Open Database"}, "values": {"band_gap_with_spin–orbit_coupling_in_r²SCAN_in_eV": 2.44, "split-off_energy_of_the_valence_edge_in_r²SCAN_in_eV": null, "spin_splitting_at_the_valence_edge_in_r²SCAN_in_meV": 0, "linear_coefficient_of_the_valence_edge's_spin_splitting_in_r²SCAN_in_eV_Å": 0, "share_of_Rashba's_pattern_in_the_valence_edge's_spins_in_r²SCAN_in_%": 0, "share_of_the_valence_edge's_spins_on_one_axis_in_r²SCAN_in_%": null, "overall_share_of_the_valence_edge's_spins_on_one_axis_in_r²SCAN_in_%": null, "split-off_energy_of_the_conduction_edge_in_r²SCAN_in_eV": null, "spin_splitting_at_the_conduction_edge_in_r²SCAN_in_meV": 0, "linear_coefficient_of_the_conduction_edge's_spin_splitting_in_r²SCAN_in_eV_Å": 0, "share_of_Rashba's_pattern_in_the_conduction_edge's_spins_in_r²SCAN_in_%": 0, "share_of_the_conduction_edge's_spins_on_one_axis_in_r²SCAN_in_%": null, "overall_share_of_the_conduction_edge's_spins_on_one_axis_in_r²SCAN_in_%": null, "valley_splitting_of_the_valence_edge_in_r²SCAN_in_meV": 0}, "notes_on_the_results": {"notes": ["Band gap with the coupling: 2.44 eV, indirect, from L to Γ, against 2.64 eV without it. At the conduction edge's k-point the direct gap is only 67 meV wider.", "Without the coupling, the valence edge at L has three levels within 707 meV. With it, the second pair of levels there lies 327 meV lower than the first, and the third 1.04 eV lower. The closest fit to one threefold level has a split-off energy of 594 meV. That doesn't count as a value, since levels so far apart may be unrelated, and fit by chance.", "Without the coupling, the conduction edge isn't a threefold level that lies clear of the other bands, so it gets no split-off energy."]}, "run_times": {"this_calculation": ["r²SCAN single point, 2 runs (3 atoms): 4 s (4×4×4 k-mesh) and 4 s (7×7×7 k-mesh) on 4 vCPUs (AMD EPYC).", "r²SCAN single point with band energies, 2 runs (3 atoms, 4×4×4 k-mesh): 3 s (bands at 12 k-points) and 4 s (bands at 33 k-points) on 4 vCPUs (AMD EPYC).", "r²SCAN+SOC single point with band energies (3 atoms, 4×4×4 k-mesh, with a search for the band edges over many further k-points): 6 s on 16 vCPUs (Intel Xeon).", "Together these used 2.6 vCPU-minutes."]}}